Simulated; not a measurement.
{"series": "Ir(cyclo[C(CH2)CHCHCHCH])(cod)* (cod is 1,5-cyclooctadiene, C8H12), on the clean faces of conductors", "what_changes": "the face", "about": "These values are gathered from the members' own records, and the series may have further members that aren't given here. A pair of members is compared in the methods that have both. The methods disagree on it if two put it in opposite orders, each by more than any stated margin, and it's otherwise too close to tell if one is within that margin. Signs are counted likewise. A percentage is null where the mean size is within the margin. Agreement between methods doesn't show that they're right.", "quantities": [{"quantity": "the energy of Ir(solid) + 14 CH4(g) → Ir(cyclo[C(CH2)CHCHCHCH])(cod)* + 19 H2(g), in eV", "methods_and_checks": ["Plane-wave PAW DFT. rev-vdW-DF2 made the structures and vibrations, from starts that learned potentials proposed, and r²SCAN+rVV10, optB88-vdW and RPBE are single points on those structures. optB88-vdW is close kin to rev-vdW-DF2, so their agreement shows little, and RPBE has no dispersion, so it binds large fragments too weakly. A star marks what is adsorbed. Each fragment is alone in its cell on a clean face, where a film that grows is crowded and rough. Energies are electronic, with no zero-point energy unless they say so. Against 9 binding energies of H, O and small molecules on Ru, Rh and Ir, derived from measurements, the mean absolute error was 0.33 eV (29% of the mean size) in rev-vdW-DF2, 0.49 (43%) in r²SCAN+rVV10, 0.33 (29%) in optB88-vdW and 0.29 (25%) in RPBE. In rev-vdW-DF2, all of them were too strong. RPBE's error is mostly that of NH₃ and two alkanes, which it binds too weakly or not at all. In rev-vdW-DF2, 7 differences between them of over 0.2 eV (0.61 on average) were 25% off, and 100% had the right sign. So rev-vdW-DF2 missed our pass mark (0.2 eV and 25%, with differences under 50% off and 85% right in sign). Trends between faces are barely tested. No measured case had a halogen, a precursor or a large ligand, or was on Mo or a compound. In all 26 whole reactions that were checked against tabulated enthalpies (of metal halides, carbonyls and RuO₄), all four methods put the way from the gaseous precursor to the film too far uphill, by a mean 1.6 to 1.9 eV a molecule (47% to 57% of the mean size). Their spread doesn't show this error, and how it's shared among the steps is unknown."], "members": [{"member": "Ir(100)", "note": "It has a ring that lies on the slab, and holds its Ir by only one carbon, so it's well on the way to splitting.", "rev-vdW-DF2": 10.19, "r²SCAN+rVV10": 11.25, "optB88-vdW": 10.38, "RPBE": 15.52}, {"member": "Ir(111)", "note": "It has a ring that lies on the slab, and holds its Ir by only one carbon, so it's well on the way to splitting.", "rev-vdW-DF2": 11.15, "r²SCAN+rVV10": 12.35, "optB88-vdW": 11.21, "RPBE": 16.2}, {"member": "Ir(211)", "note": "It has a ring that lies on the slab, and holds its Ir by only one carbon, so it's well on the way to splitting.", "rev-vdW-DF2": 10.18, "r²SCAN+rVV10": 11.22, "optB88-vdW": 10.37, "RPBE": 15.6}], "agreement": {"margin": 0.05, "all methods but RPBE": {"on_each_member's_sign": {"agree": 3, "disagree": 0}, "on_each_pair's_order": {"agree": 2, "disagree": 0, "too_close_to_tell": 1}}, "all methods": {"on_each_member's_sign": {"agree": 3, "disagree": 0}, "on_each_pair's_order": {"agree": 2, "disagree": 0, "too_close_to_tell": 1}}, "r²SCAN+rVV10 against rev-vdW-DF2": {"on_each_member's_sign": {"agree": 3, "disagree": 0}, "on_each_pair's_order": {"agree": 2, "disagree": 0, "too_close_to_tell": 1}, "mean_difference": 1.1, "mean_absolute_difference_as_percent_of_the_mean_size": 10.5, "mean_absolute_difference_in_changes_between_members_as_percent_of_their_mean_size": 16.5}, "optB88-vdW against rev-vdW-DF2": {"on_each_member's_sign": {"agree": 3, "disagree": 0}, "on_each_pair's_order": {"agree": 2, "disagree": 0, "too_close_to_tell": 1}, "mean_difference": 0.147, "mean_absolute_difference_as_percent_of_the_mean_size": 1.4, "mean_absolute_difference_in_changes_between_members_as_percent_of_their_mean_size": 13.4}, "RPBE against rev-vdW-DF2": {"on_each_member's_sign": {"agree": 3, "disagree": 0}, "on_each_pair's_order": {"agree": 2, "disagree": 0, "too_close_to_tell": 1}, "mean_difference": 5.27, "mean_absolute_difference_as_percent_of_the_mean_size": 50.1, "mean_absolute_difference_in_changes_between_members_as_percent_of_their_mean_size": 38.1}}}]}